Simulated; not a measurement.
{"formula": "BeO", "space_group": "P6_3mc", "property": "phonon spectrum", "method": {"name": "harmonic phonons by finite displacements in r²SCAN", "program": "The DFT code for the forces and phonopy 4.13 for the interpolation, with our own scripts for the force constants and sums", "known_error": "In our tests of r²SCAN on insulators without moments, the highest optical frequency at Γ, without any longitudinal shift, was typically 1.3% from the measured one (91 crystals) and the entropy at 298 K 1.2% (62), with nine in ten within about 6 and 4%, but one soft polar mode was 30% too low."}, "notes": ["The force constants are from frozen waves at 28 distinct wavevectors, on a superlattice that is at least 16 Å across.", "The LO–TO splitting is from Born charges and ε∞ found by perturbation theory with r²SCAN.", "The optical frequencies at Γ are without the shift of the longitudinal modes.", "The sums over the modes are given whether or not the crystal survives to each temperature, and leave out anharmonicity and thermal expansion.", "An instability between the calculated wavevectors could be missed, as could a weak one to a uniform strain.", "The Debye temperature is that of a Debye spectrum with the same mean frequency, and can lie far from the usual one, which rests on the sound waves.", "The dispersion's lines are in the reciprocal axes of the conventional cell, and run from Γ up to the wave that doubles the primitive cell. A point with * is interpolated, which is least sure for the lowest branches, and can make a real mode imaginary. At ζ = 0 the longitudinal modes have their shift for that direction.", "The remaining notes are on the crystal's structure and ground state.", "The gap in r²SCAN is typically 20 to 30% too narrow, by our tests."], "values": {"has_imaginary_modes": false, "highest_frequency_cm-1": 1112, "optical_frequencies_at_gamma_cm-1": [340, 340, 695, 695, 695, 723, 736, 736, 897], "highest_longitudinal_frequency_at_gamma_cm-1": 1112, "frequencies_at_zone_boundary_cm-1": {"A": [240, 240, 240, 240, 460, 460, 717, 717, 717, 717, 1029, 1029], "M": [332, 429, 506, 609, 625, 653, 681, 706, 708, 712, 886, 915], "L": [419, 419, 428, 428, 674, 674, 696, 696, 731, 731, 939, 939]}, "dispersion_cm-1": {"(ζ, 0, 0)": {"ζ = 0": [0, 0, 0, 340, 340, 695, 695, 695, 723, 736, 897, 1112], "ζ = 1/8*": [125, 129, 217, 368, 410, 693, 693, 711, 719, 733, 875, 1098], "ζ = 1/4*": [237, 250, 409, 431, 546, 687, 689, 693, 723, 737, 832, 1057], "ζ = 3/8*": [308, 365, 483, 555, 651, 652, 683, 690, 713, 723, 829, 989], "ζ = 1/2": [332, 429, 506, 609, 625, 653, 681, 706, 708, 712, 886, 915]}, "(ζ, ζ, 0)": {"ζ = 0": [0, 0, 0, 340, 340, 695, 695, 695, 723, 736, 897, 1112], "ζ = 1/6": [287, 306, 430, 483, 568, 682, 686, 697, 721, 737, 821, 1032], "ζ = 1/4*": [419, 442, 535, 604, 611, 634, 689, 710, 713, 738, 802, 929], "ζ = 1/3": [522, 522, 529, 587, 587, 684, 693, 693, 733, 750, 823, 823], "ζ = 1/2": [332, 429, 506, 609, 625, 653, 681, 706, 708, 712, 886, 915]}, "(0, 0, ζ)": {"ζ = 0": [0, 0, 0, 340, 340, 695, 695, 723, 736, 736, 897, 1100], "ζ = 1/8*": [66, 66, 122, 333, 333, 696, 697, 697, 735, 735, 915, 1095], "ζ = 1/4*": [130, 130, 242, 314, 314, 634, 702, 702, 731, 731, 953, 1082], "ζ = 3/8*": [189, 189, 282, 282, 355, 554, 709, 709, 725, 725, 993, 1059], "ζ = 1/2": [240, 240, 240, 240, 460, 460, 717, 717, 717, 717, 1029, 1029]}}, "density_of_states": {"bin_width_cm-1": 100, "percent_of_modes": [0, 1, 4, 11, 12, 10, 22, 23, 6, 7, 4, 0]}, "mean_frequency_cm-1": 630, "mean_frequency_by_element_cm-1": {"Be": 692, "O": 569}, "debye_temperature_of_the_mean_frequency_K": 1209, "widest_gap_cm-1": 51, "branch_groups": [{"branches": 10, "range_cm-1": [0, 751], "kinetic_energy_percent": {"O": 56, "Be": 44}}, {"branches": 2, "range_cm-1": [802, 1112], "kinetic_energy_percent": {"Be": 82, "O": 18}}], "zero_point_energy_meV_per_atom": 117.2, "vibrational_free_energy_meV_per_atom": {"50 K": 117, "100 K": 117, "200 K": 116, "298 K": 111, "600 K": 71, "1000 K": -31}, "vibrational_entropy_J_per_K_mol_atoms": {"50 K": 0.0, "100 K": 0.4, "200 K": 2.9, "298 K": 6.7, "600 K": 18.6, "1000 K": 29.8}, "isochoric_heat_capacity_J_per_K_mol_atoms": {"50 K": 0.1, "100 K": 1.3, "200 K": 6.9, "298 K": 12.5, "600 K": 20.5, "1000 K": 23.2}, "isochoric_specific_heat_at_298_K_J_per_g_K": 1.0, "mean_on_site_force_constant_N_per_m": {"Be": 275, "O": 336}, "rms_displacement_along_one_axis_at_298_K_Å": {"Be": 0.063, "O": 0.055}, "rms_displacement_along_one_axis_at_0_K_Å": {"Be": 0.055, "O": 0.046}, "rms_displacement_by_axis_at_298_K_Å": {"Be": {"c": 0.064, "perpendicular to c": 0.063}, "O": {"c": 0.055, "perpendicular to c": 0.055}}}, "measured": ["The measured heat capacity is 12.8 J/(K·mol of atoms), at 298 K, from a thermochemical table (quoted by the CRC Handbook of Chemistry and Physics, 2000).", "The measured standard entropy is 6.9 J/(K·mol of atoms), at 298 K, from a thermochemical table (quoted by the CRC Handbook of Chemistry and Physics, 2000).", "A measured heat capacity is at constant pressure, and so tends to lie above one at constant volume. It also includes any share of the spins and of the conduction electrons.", "A measured entropy includes any share of the spins and of the conduction electrons, and what expansion adds, which a value at a fixed volume leaves out.", "Measured: Debye temperature 1173 K.", "Measured: Debye temperature 1173 K (approximate).", "Measured: heat capacity 25.76 J/(mol K), or 12.88 J/(K·mol of atoms) (300 K).", "Measured: heat capacity 25.56 J/(mol K) (alpha, 298.15 K).", "Measured: heat capacity 26 J/(mol K), or 13 J/(K·mol of atoms) (300 K).", "Measured: highest zone-centre phonon 1097 cm⁻¹ (bromellite, Raman).", "Measured: standard entropy 3.37 cal/(mol K) (hexagonal).", "Measured: standard entropy 14.14 J/(mol K) (298.15 K).", "Measured: standard entropy 6.885 J/(K·mol of atoms) (bromellite, 298 K).", "Measured: zone-centre LO phonon 1095 cm⁻¹ (wurtzite, single crystal, E1).", "Measured: zone-centre LO phonon 1095 cm⁻¹ (wurtzite (bromellite), A1).", "Measured: zone-centre LO phonon 1085 cm⁻¹ (wurtzite, single crystal, A1)."], "structure": {"cell": {"a": 2.69, "c": 4.37}, "sites": [["Be", "2b", "1/3", "2/3", 0], ["O", "2b", "1/3", "2/3", 0.3777]], "relaxed_in": "r²SCAN", "starting_structure": "a measured one from the Crystallography Open Database"}, "ground_state": {"method": "r²SCAN", "program": "dft", "energy_above_hull_meV_per_atom": 0, "magnetic_order": "none"}, "notes_on_the_results": {"notes": ["The zone's boundary is listed only where a wave doubles the cell. The softest mode there has 65% of its kinetic energy on O and 35% on Be, and moves the atoms mostly perpendicular to c."]}, "run_times": {"this_property": ["r²SCAN single point, 49 runs: from 1 s (4 atoms, 648 k-points) to 29 s (12 atoms, 216 k-points) on 4 vCPUs (Intel Xeon), summing to 8.9 min.", "r²SCAN single point, 103 runs (24 atoms, 108 k-points): 5 to 23 s each on 16 vCPUs (Intel Xeon), summing to 14 min.", "r²SCAN DFPT permittivity and Born charges with their ground state (4 atoms, 486 k-points): 9 s on 4 vCPUs (Intel Xeon).", "phonopy, phonon spectrum and thermal properties from given force constants (4 atoms): 3 s on 4 vCPUs (AMD EPYC).", "phonopy, phonon density of states from given force constants (4 atoms): 3 s on 4 vCPUs (AMD EPYC).", "phonopy, phonon dispersion from given force constants (4 atoms): 3 s on 4 vCPUs (AMD EPYC).", "Together these used 4.3 vCPU-hours."]}}